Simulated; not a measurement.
{"material": "amorphous SiO₂/largely crystalline HfO₂ with an oxide layer of 75% In and 25% Ca", "family": "dipole layers between amorphous silica and largely crystalline hafnia", "design": {"dopant": "Ca", "codopant": "In", "share": 75}, "added_cations_1e14_per_cm2": {"Ca": 1.81, "In": 5.44}, "method": "Learned potentials made this structure. NEP89 quenched the two films, and PET-MAD relaxed them, and then, with every mass set to 25 u, melted the middle of the stack at 5000 K, held it at 3200 K for 4.5 ps, cooled it to 1400 K in 9 ps and then to 100 K, and relaxed it. r²SCAN at 500 eV (PAW, Γ point, dipole correction) then relaxed it for up to 12 steps, towards 0.12 eV/Å. Atoms tagged 0 stayed where the potentials put them, and those tagged 2 moved as one body. The undoped stacks' and crystalline oxides' values were calculated beforehand in the DFT code, with the same PAW files. A threshold shift is the vacuum step of a blank, which is the same stack with a layer of HfO₂, less this stack's.", "check_against_measurements": "This method missed its check: for six elements, differences between mean shifts were 0.32 V off, where 0.25 was allowed and predicting no change gives 0.44. That supports a large change's direction, and not its size. The other quantities are unchecked. No measured shift was compared for Ca. No measured shift was compared for In.", "limits": "There is no silicon channel, gate metal or fixed charge, and the layer was put at the interface by hand. The potentials have no explicit long-range electrostatics. PET-MAD's energies favour large dipoles more than r²SCAN's do, so it probably exaggerates differences between layers. The slab's free faces can set its gap. The melt's height is fixed by an assumed volume for each oxide, which the added thickness mostly repeats.", "note": "This is one small glass. Its step scatters from glass to glass by 0.6 to 1.2 V, depending on the layer, so only the mean of many is a prediction. A state's shares are as the DFT code divides it among the atoms, and another division would give other shares.", "zero_of_the_shifts": "The blank only adds HfO₂ to HfO₂, which should shift nothing, yet its vacuum step lies 0.26 ± 0.05 V from that of the stack with no layer, for an unknown cause. So the zero of these shifts is unsure by about that much, and those from the blank were mostly more negative than the measured ones.", "threshold_shift_of_all_cells_V": {"mean": -0.485, "standard_error": 0.079, "cells": 127, "mean_from_the_stack_with_no_layer": -0.219}, "r2SCAN": {"vacuum_step_hafnia_less_silica_eV": -1.374, "slab_gap_eV": 3.425, "highest_filled_state_shares": {"O": 0.95, "Si": 0.0, "Hf": 0.04, "Ca": 0.0, "In": 0.0}, "lowest_empty_state_shares": {"O": 0.55, "Si": 0.01, "Hf": 0.1, "Ca": 0.01, "In": 0.32}, "threshold_shift_V": 0.203, "largest_force_left_eV_per_angstrom": 0.139, "dopants": {"Ca": {"effective_coordination_number": 4.94, "oxygen_bond_angstrom": 2.357, "share_of_its_oxygens_on_Si": 0.36, "share_of_its_oxygens_on_Hf": 0.64}, "In": {"effective_coordination_number": 4.44, "oxygen_bond_angstrom": 2.124, "share_of_its_oxygens_on_Si": 0.33, "share_of_its_oxygens_on_Hf": 0.75}}, "Si_O_Si_bridges": 42, "oxygens_on_one_Si": 13, "O_O_bonds": 0}, "structure_from_the_learned_potentials": {"cell_angstrom": [10.5, 10.5, 29.0], "elements": "O O O O O Si Si O O O O O O O Si O O Si O O O Si Si Si Si O O Si O O O Si O Si O O O O O O O Si O O O Si O Si O O Si Si O O Si O Si O O Si Si O O O Si O Si O O Si O Si Hf Hf Hf Hf Hf O O O O Hf O O Hf O Hf Hf Hf O O O O Hf O Hf O O O O O O O O O O O O O O O Hf Hf O Hf O Hf O O O Hf O Hf O O O O Hf O Hf O Hf Hf Hf O O O O O O O O O Hf Ca O O O O Ca In O In In O In O In O O O O In", "tags": "1110111100111110000111101000101100000110110110000100000100101100011000012121212121222121221112221112222122112112122122121111221111112122122122111111111111111111111", "positions_angstrom": [[5.948, 10.443, 13.083], [2.728, 7.646, 10.608], [2.101, 4.664, 10.202], [6.349, 4.383, 5.887], [6.963, 8.943, 9.436], [3.473, 7.129, 11.944], [1.952, 4.601, 11.824], [4.947, 6.379, 11.656], [3.03, 7.819, 6.239], [0.044, 4.913, 8.617], [10.469, 0.342, 9.986], [7.904, 2.804, 12.448], [8.236, 10.126, 11.574], [7.03, 4.905, 11.434], [4.796, 0.74, 13.803], [4.617, 9.996, 6.408], [5.6, 1.878, 5.893], [1.66, 4.864, 8.674], [2.139, 3.711, 7.641], [2.531, 5.939, 12.518], [7.423, 7.516, 11.538], [8.938, 4.942, 16.316], [2.494, 8.86, 9.548], [7.954, 4.515, 6.151], [6.445, 6.364, 10.976], [3.749, 8.804, 8.588], [10.024, 2.492, 7.573], [2.183, 3.877, 6.02], [6.432, 2.746, 10.171], [4.959, 3.397, 7.966], [7.403, 4.289, 17.268], [7.647, 3.422, 10.974], [3.728, 3.622, 5.591], [8.817, 10.15, 6.287], [9.662, 0.844, 5.556], [1.021, 2.878, 5.425], [1.15, 9.013, 8.586], [8.14, 6.369, 16.19], [6.359, 6.41, 9.37], [2.187, 6.271, 8.078], [0.502, 4.291, 12.365], [3.171, 2.053, 11.536], [5.723, 0.973, 8.366], [9.433, 8.44, 9.991], [2.486, 10.199, 10.433], [6.803, 7.678, 8.438], [1.872, 5.429, 5.612], [10.202, 9.527, 9.07], [5.679, 7.827, 7.269], [3.634, 1.05, 12.695], [5.149, 3.364, 6.339], [10.038, 2.383, 5.945], [9.385, 9.998, 7.788], [8.171, 4.303, 7.767], [5.798, 0.552, 6.784], [3.995, 2.089, 10.147], [9.48, 3.697, 8.515], [8.848, 3.365, 5.405], [0.819, 9.976, 12.417], [4.233, 8.568, 7.074], [8.005, 8.834, 10.727], [8.965, 3.381, 10.031], [7.244, 10.468, 6.404], [8.555, 5.945, 5.635], [9.135, 7.288, 6.354], [3.21, 3.558, 12.215], [5.26, 2.305, 9.152], [8.223, 7.359, 7.713], [0.26, 7.228, 6.532], [1.817, 6.752, 6.567], [8.934, 8.699, 5.552], [1.127, 0.318, 11.102], [1.024, 1.399, 23.159], [6.142, 6.072, 16.56], [3.618, 3.149, 22.074], [0.228, 10.298, 14.286], [8.867, 6.649, 22.051], [3.711, 3.051, 19.946], [2.502, 4.898, 21.778], [8.936, 6.544, 19.93], [7.747, 4.9, 21.766], [6.627, 2.784, 15.924], [4.989, 3.153, 23.547], [7.431, 10.144, 23.584], [6.283, 1.398, 23.17], [9.065, 10.069, 20.026], [3.619, 6.651, 22.071], [0.461, 4.713, 19.449], [8.865, 10.149, 22.05], [2.176, 3.147, 23.595], [9.036, 3.297, 19.961], [9.801, 1.453, 13.737], [8.892, 8.588, 17.767], [6.284, 4.899, 23.167], [10.233, 3.149, 23.526], [1.028, 4.897, 23.161], [0.988, 2.638, 19.406], [9.7, 4.874, 17.853], [4.342, 5.546, 17.487], [5.028, 1.405, 21.588], [5.029, 8.399, 21.587], [7.432, 6.649, 23.582], [2.174, 6.65, 23.588], [3.672, 10.252, 19.978], [7.748, 8.398, 21.763], [10.276, 1.402, 21.569], [7.365, 0.895, 15.415], [10.243, 5.347, 15.282], [10.276, 8.403, 21.571], [5.576, 2.045, 17.393], [6.329, 6.274, 18.822], [6.285, 8.397, 23.166], [9.997, 8.22, 19.314], [7.432, 3.15, 23.584], [1.028, 8.4, 23.158], [0.949, 10.495, 19.032], [3.617, 10.152, 22.07], [4.988, 10.152, 23.542], [1.009, 6.68, 19.543], [2.173, 10.15, 23.591], [3.582, 8.164, 15.145], [3.659, 8.136, 13.158], [2.631, 1.426, 19.422], [3.797, 6.745, 19.811], [10.234, 6.65, 23.525], [4.988, 6.651, 23.547], [0.866, 8.063, 17.596], [1.639, 9.947, 17.184], [4.133, 10.333, 15.042], [7.804, 4.91, 19.162], [5.276, 2.215, 14.364], [2.512, 6.661, 17.989], [8.865, 3.15, 22.051], [9.859, 1.351, 19.404], [2.5, 1.402, 21.776], [10.276, 4.898, 21.573], [2.184, 4.766, 18.475], [2.503, 8.403, 21.777], [5.026, 4.904, 21.588], [8.439, 1.362, 18.072], [10.232, 10.155, 23.524], [7.747, 1.399, 21.772], [6.292, 3.722, 19.616], [4.64, 4.821, 19.33], [5.245, 4.235, 13.178], [5.395, 7.616, 15.636], [2.944, 0.986, 17.518], [0.176, 0.438, 16.3], [9.249, 9.142, 14.728], [6.459, 1.461, 19.462], [8.519, 10.24, 16.692], [1.612, 9.06, 15.201], [4.955, 8.487, 19.394], [4.844, 0.145, 16.976], [8.586, 3.581, 15.366], [0.214, 7.308, 15.645], [3.482, 8.738, 17.37], [9.694, 3.507, 13.645], [2.387, 6.693, 15.904], [5.886, 4.62, 15.196], [1.58, 1.86, 11.328], [6.087, 9.839, 18.395], [7.842, 0.598, 13.306]]}, "structure_after_r2SCAN": {"cell_angstrom": [10.5, 10.5, 29.0], "elements": "O O O O O Si Si O O O O O O O Si O O Si O O O Si Si Si Si O O Si O O O Si O Si O O O O O O O Si O O O Si O Si O O Si Si O O Si O Si O O Si Si O O O Si O Si O O Si O Si Hf Hf Hf Hf Hf O O O O Hf O O Hf O Hf Hf Hf O O O O Hf O Hf O O O O O O O O O O O O O O O Hf Hf O Hf O Hf O O O Hf O Hf O O O O Hf O Hf O Hf Hf Hf O O O O O O O O O Hf Ca O O O O Ca In O In In O In O In O O O O In", "tags": "1110111100111110000111101000101100000110110110000100000100101100011000012121212121222121221112221112222122112112122122121111221111112122122122111111111111111111111", "positions_angstrom": [[6.001, 10.889, 12.692], [2.673, 7.672, 10.59], [2.15, 4.705, 10.186], [6.349, 4.383, 5.887], [6.987, 8.926, 9.466], [3.473, 7.21, 11.905], [1.988, 4.663, 11.801], [4.959, 6.5, 11.626], [3.03, 7.819, 6.239], [0.044, 4.913, 8.617], [10.461, 0.363, 9.954], [8.014, 2.915, 12.435], [8.347, 10.04, 11.658], [6.953, 4.91, 11.418], [4.896, 0.94, 13.669], [4.617, 9.996, 6.408], [5.6, 1.878, 5.893], [1.66, 4.864, 8.674], [2.139, 3.711, 7.641], [2.631, 5.968, 12.518], [7.48, 7.477, 11.535], [8.951, 4.973, 16.279], [2.488, 8.892, 9.533], [7.954, 4.515, 6.151], [6.45, 6.386, 10.956], [3.749, 8.804, 8.588], [10.024, 2.492, 7.573], [2.183, 3.877, 6.02], [6.479, 2.736, 10.15], [4.959, 3.397, 7.966], [7.456, 4.486, 17.192], [7.653, 3.47, 10.963], [3.728, 3.622, 5.591], [8.817, 10.15, 6.287], [9.662, 0.844, 5.556], [1.021, 2.878, 5.425], [1.15, 9.013, 8.586], [8.226, 6.468, 16.033], [6.353, 6.408, 9.353], [2.187, 6.271, 8.078], [0.527, 4.389, 12.316], [3.164, 2.091, 11.526], [5.723, 0.973, 8.366], [9.463, 8.42, 9.982], [2.502, 10.254, 10.378], [6.803, 7.678, 8.438], [1.872, 5.429, 5.612], [10.202, 9.527, 9.07], [5.679, 7.827, 7.269], [3.561, 1.124, 12.742], [5.149, 3.364, 6.339], [10.038, 2.383, 5.945], [9.385, 9.998, 7.788], [8.171, 4.303, 7.767], [5.798, 0.552, 6.784], [4.022, 2.122, 10.159], [9.48, 3.697, 8.515], [8.848, 3.365, 5.405], [0.849, 10.012, 12.354], [4.233, 8.568, 7.074], [8.054, 8.806, 10.748], [8.978, 3.408, 10.03], [7.244, 10.468, 6.404], [8.555, 5.945, 5.635], [9.135, 7.288, 6.354], [3.199, 3.593, 12.201], [5.281, 2.312, 9.158], [8.223, 7.359, 7.713], [0.26, 7.228, 6.532], [1.817, 6.752, 6.567], [8.934, 8.699, 5.552], [1.138, 0.365, 11.05], [1.042, 1.668, 23.03], [6.145, 6.294, 16.443], [3.636, 3.418, 21.945], [0.317, 10.372, 14.222], [8.885, 6.918, 21.922], [3.71, 3.286, 19.832], [2.52, 5.167, 21.65], [8.911, 6.819, 19.819], [7.765, 5.169, 21.637], [6.652, 2.936, 15.809], [5.007, 3.422, 23.418], [7.449, 10.412, 23.455], [6.301, 1.666, 23.041], [9.076, 10.325, 19.866], [3.637, 6.92, 21.942], [0.511, 4.98, 19.367], [8.883, 10.418, 21.921], [2.194, 3.416, 23.466], [9.011, 3.559, 19.854], [9.882, 1.535, 13.699], [8.822, 8.685, 17.604], [6.302, 5.168, 23.038], [10.252, 3.418, 23.397], [1.046, 5.165, 23.032], [0.989, 2.933, 19.26], [9.734, 5.1, 17.798], [4.315, 5.834, 17.295], [5.047, 1.674, 21.46], [5.047, 8.668, 21.458], [7.45, 6.918, 23.453], [2.192, 6.918, 23.459], [3.746, 10.536, 19.84], [7.766, 8.667, 21.634], [10.294, 1.671, 21.44], [7.378, 1.015, 15.283], [10.287, 5.337, 15.275], [10.294, 8.672, 21.442], [5.579, 2.28, 17.29], [6.332, 6.576, 18.624], [6.303, 8.665, 23.037], [9.962, 8.472, 19.188], [7.45, 3.419, 23.455], [1.046, 8.669, 23.03], [0.978, 10.819, 18.978], [3.635, 10.421, 21.941], [5.006, 10.421, 23.413], [0.983, 6.974, 19.361], [2.191, 10.418, 23.462], [3.58, 8.44, 15.024], [3.631, 8.279, 13.063], [2.629, 1.671, 19.309], [3.805, 7.025, 19.691], [10.253, 6.919, 23.396], [5.006, 6.92, 23.418], [0.808, 8.376, 17.452], [1.601, 10.222, 17.091], [4.536, 10.431, 14.914], [7.765, 5.176, 19.081], [5.3, 2.424, 14.262], [2.488, 6.997, 17.801], [8.883, 3.419, 21.922], [9.857, 1.645, 19.287], [2.518, 1.67, 21.647], [10.294, 5.166, 21.444], [2.313, 5.078, 18.506], [2.521, 8.672, 21.649], [5.044, 5.173, 21.459], [8.382, 1.674, 18.003], [10.25, 10.424, 23.395], [7.765, 1.667, 21.644], [6.217, 4.03, 19.451], [4.516, 5.093, 19.163], [5.089, 4.478, 13.188], [5.386, 7.783, 15.486], [2.948, 1.247, 17.397], [-0.026, 0.488, 16.302], [9.567, 8.963, 14.602], [6.391, 1.767, 19.385], [8.371, 10.474, 16.773], [2.029, 9.848, 15.131], [5.013, 8.72, 19.235], [4.828, 0.392, 16.891], [8.615, 3.6, 15.359], [-0.295, 7.409, 15.754], [3.507, 8.913, 17.377], [9.818, 3.615, 13.692], [2.251, 7.106, 15.761], [5.945, 4.794, 15.132], [1.579, 1.908, 11.268], [6.171, 10.088, 18.226], [7.907, 0.846, 13.143]]}, "run_times": ["melt and quench of 2 cells with the learned potential PET-MAD, 64 runs (163 atoms): 2,152 to 5,158 s each on 4 vCPUs (AMD EPYC, Intel Xeon).", "r²SCAN relaxation, 127 runs (163 atoms): 127 to 1,056 s each on 16 vCPUs (AMD EPYC, Intel Xeon).", "HSE06 single point, 4 runs (163 atoms): 449 to 488 s each on 16 vCPUs (AMD EPYC)."]}